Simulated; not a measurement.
{"formula": "Cs2Na3Br5", "space_group": "C2/m", "property": "effective masses", "method": {"name": "r²SCAN+rVV10 without spin–orbit coupling or phonons, as the bare bands' conductivity masses, averaged over each edge's carriers at 300 K", "program": "The DFT code and BoltzTraP2 26.3.1", "known_error": "We have no test on bands as narrow as its holes', whose masses depend strongly on the functional, and whose real carriers often hop as small polarons, while in our tests the electrons' masses of 12 semiconductors were 8% off HSE06's."}, "notes": ["A carrier's mass is the harmonic mean over directions.", "The distance to the next band is the least at one k-point, among the states within 0.1 eV of the edge.", "The remaining notes are on the crystal's structure and ground state.", "The gap of a halide in r²SCAN+rVV10 is typically 25 to 35% too narrow, by our tests."], "caution": "The crystal's structure or ground state is in some doubt; see the notes after the results.", "values": {"electron_mass_mₑ": 0.37, "electron_masses_by_direction_mₑ": {"along b": 0.36, "at 7° from a": 0.37, "at 7° from the normal to the ab plane": 0.38}, "electron_density_of_states_mass_mₑ": 0.36, "effective_density_of_conduction_states_at_300_K_per_cm3": 5.5e+18, "conduction_bottom_at": "Γ", "distance_to_the_next_conduction_band_eV": 1.19, "hole_mass_mₑ": 3.0, "hole_masses_by_direction_mₑ": {"at 4° from c": 1.1, "along b": 12, "at 4° from the normal to the bc plane": 24}, "hole_density_of_states_mass_mₑ": 4.7, "effective_density_of_valence_states_at_300_K_per_cm3": 2.6e+20, "valence_top_at": "Γ", "distance_to_the_next_valence_band_eV": 0.05}, "structure": {"cell": {"a": 15.967, "b": 4.581, "c": 11.348, "beta": 124.94}, "sites": [["Cs", "4i", 0.1743, 0, 0.7695], ["Na", "2a", 0, 0, 0], ["Na", "4i", 0.3842, 0, 0.6214], ["Br", "2d", 0, 0.5, 0.5], ["Br", "4i", 0.1893, 0, 0.3155], ["Br", "4i", 0.424, 0, 0.0893]], "relaxed_in": "r²SCAN+rVV10", "starting_structure": "a calculated one from the Alexandria database"}, "ground_state": {"method": "r²SCAN+rVV10", "program": "dft", "energy_above_hull_meV_per_atom": 38, "magnetic_order": "none"}, "notes_on_the_results": {"notes": ["The remaining notes are on the crystal's structure and ground state.", "Learned potentials relaxed some other structures of this formula and put them higher, and DFT didn't calculate them, so one may still be lower."]}, "run_times": {"this_property": ["r²SCAN+rVV10 single point with band energies, 5 runs (10 atoms, 30 k-points): from 6 s (bands at 55 k-points) to 22 s (bands at 286 k-points) on 16 vCPUs, summing to 71 s.", "r²SCAN+rVV10 single point with band energies (10 atoms, 30 k-points, bands at 5 k-points): 10 s on 4 vCPUs (Intel Xeon).", "BoltzTraP2, band interpolation and Boltzmann transport (10 atoms, 8 bands, 587 irreducible k-points): 28 s on 4 vCPUs (AMD EPYC).", "Together these used 21 vCPU-minutes."]}}